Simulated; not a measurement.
{"formula": "Ba2MnTe2F2", "space_group": "P-4m2", "property": "band gap", "method": {"name": "HSE06, without phonons or spin–orbit coupling, but for the values that name the coupling", "program": "dft", "known_error": "We have no test on such magnets, and in our tests on 44 magnetic insulators of 3d metals HSE06 missed the measured gap by 0.7 eV on average."}, "notes": ["Whether the gap is direct is judged in the zone of the magnetic cell, which is twice as large as the crystal's primitive cell and folds its bands.", "Excitations within a partly filled d shell can absorb light far below this gap.", "That is with the moments along c, and is only an estimate, since a magnet's band edges may be other states in the two methods.", "The remaining notes are on the crystal's structure and ground state.", "r²SCAN+rVV10 can choose the wrong magnetic order, or give one to a crystal that really has none."], "structure": {"cell": {"a": 4.446, "c": 9.55}, "sites": [["Ba", "2g", 0, 0.5, 0.3496], ["Mn", "1a", 0, 0, 0], ["Te", "2g", 0, 0.5, 0.8341], ["F", "1c", 0.5, 0.5, 0.5], ["F", "1d", 0, 0, 0.5]], "relaxed_in": "r²SCAN+rVV10", "starting_structure": "a calculated one from the Open Quantum Materials Database"}, "values": {"band_gap_eV": 2.7, "gap_type": "indirect", "least_direct_gap_eV": 2.79, "band_gap_with_spin_orbit_eV": 2.65}, "ground_state": {"method": "r²SCAN+rVV10", "program": "dft", "energy_above_hull_meV_per_atom": 0, "band_gap_eV": 1.98, "band_gap_with_spin_orbit_eV": 1.93, "magnetic_order": "antiferromagnetic"}, "notes_on_the_results": {"notes": ["The gap with spin–orbit coupling is HSE06's, less the 0.05 eV that the coupling takes from the gap in r²SCAN+rVV10 on this structure."]}, "run_times": {"this_property": ["HSE06 single point with band energies (14 atoms, 32 k-points, bands at 2 k-points, spin-polarised): 67 s on 16 vCPUs (AMD EPYC)."]}}